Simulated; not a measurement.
{"formula": "Zn3BeTe4", "space_group": "I-42m", "property": "point defect", "of": {"defect": "interstitial Te"}, "method": {"name": "r²SCAN+rVV10 supercell at one k-point, searched from several starting structures in PBEsol, corrected for its size, and set against HSE06's band edges", "program": "VASP 6.6.1, with our DFT code for the band edges and the permittivity, and pydefect 0.10.1 for the correction"}, "notes": ["Charges from +2 to −2 were calculated, in a supercell of 48 atoms whose images lie 11.2 Å apart. There, at one mean-value k-point, away from Γ, VASP relaxed 16 defect structures with PBEsol, and then, with r²SCAN+rVV10, the best at each charge that the defect held. A relaxation stops, often at its first step in the second functional, once it is predicted to gain under 4 meV more in the first or 8 meV in the second, and that gain is counted. One that runs out of steps may have up to 50 meV left. The size correction (after Kumagai and Oba) uses a static permittivity of 9.8 to 9.9 by axis.", "The remaining notes are on the crystal's structure and ground state.", "The gap in r²SCAN+rVV10 is typically 20 to 30% too narrow, by our tests.", "With spin–orbit coupling a gap in r²SCAN+rVV10 is usually too narrow, so it needn't be nearer the real one than the gap without."], "values": {"host_band_gap_eV": 2.78, "stable_charges": [1, 0, -2], "further_charges_may_be_stable": true, "transition_levels": [{"charges": "+1/0", "above_valence_band_eV": 0.36, "below_conduction_band_eV": 2.42}, {"charges": "0/-2", "above_valence_band_eV": 2.3, "below_conduction_band_eV": 0.48}], "formation_energy_with_fermi_level_at_valence_band_top_eV": {"+2": 2.75, "+1": 2.49, "0": 2.85, "-1": 5.19, "-2": 7.46}, "formation_energy_with_fermi_level_in_mid_gap_eV": 2.85, "growth_for_these_energies": {"favours_the_defect": "most", "chemical_potentials_from_elements_at_0_K_eV": {"Te": 0.0}, "in_equilibrium_with": ["the phases into which the crystal would decompose, in its place", "elemental Te"]}, "opposite_growth": {"chemical_potentials_from_elements_at_0_K_eV": {"Te": -0.92}, "in_equilibrium_with": ["the phases into which the crystal would decompose, in its place", "elemental Be", "solid BeTe from the Materials Project"], "adds_to_formation_energy_eV": 0.92}, "unpaired_electrons": {"+1": 1, "0": 0, "-2": 0}, "capture_of_a_carrier": {"charge_before": -2, "captures": "hole", "zero_phonon_line_eV": 2.27, "relaxation_energy_eV": 0.85, "mean_phonon_energy_meV": 12, "huang_rhys_factor": 70.9, "classical_barrier_to_nonradiative_capture_eV": 0.59, "emission_peak_if_radiative_eV": 1.41, "emission_width_at_300_K_eV": 0.5}}, "structure": {"cell": {"a": 5.972, "c": 11.918}, "sites": [["Zn", "2a", 0, 0, 0], ["Zn", "4d", 0, 0.5, 0.25], ["Be", "2b", 0, 0, 0.5], ["Te", "8i", 0.2368, 0.2368, 0.3802]], "relaxed_in": "r²SCAN+rVV10", "starting_structure": "a calculated one from the Alexandria database"}, "ground_state": {"method": "r²SCAN+rVV10", "program": "our DFT code", "energy_above_hull_meV_per_atom": 6, "magnetic_order": "none"}, "notes_on_the_results": {"notes": ["Aligned by the mean electrostatic potential, HSE06's valence-band top lies 0.26 eV below r²SCAN+rVV10's, and its conduction-band bottom 0.23 eV above r²SCAN+rVV10's, whose gap is 2.29 eV with the supercell's settings. These values leave out spin–orbit coupling, which narrows the ground state's gap by 0.27 eV. Unless it is said below, a deep level stays put while those edges move, so its depth changes by that edge's shift.", "The level (0/−2) takes more than one electron at once, but there the charge −1 lies 0.03 eV higher, so near that a negative U isn't shown.", "At a charge of −2, it has 3 Zn at 2.54 Å, and 3 Te atoms have moved 0.7 to 0.8 Å away from it. At a charge of 0, it has 1 Zn at 2.46 Å and 2 Te at 2.78 to 3.00 Å, and one Te atom has moved 1.1 Å away from it. At a charge of +1, with one unpaired electron and 62% of the atoms' spin on two Te, it has 2 Zn at 2.54 to 2.91 Å and 1 Te at 2.69 Å, and one Te atom has moved 1.2 Å away from it.", "At a charge of +2 it or the atoms near it can rearrange, but the best such structure that was found misses being stable by 0.26 eV where it comes nearest: it has 3 Zn at 2.60 to 3.05 Å and 2 Te at 2.81 Å, and one Zn atom has moved 0.8 Å away from it.", "These energies put the crystal 6 meV per atom above its competing phases of other formulas, which is within the functional's error, so it is taken as level with them, which narrows the chemical potentials' range or fixes them.", "At a charge of −2 the defect can capture a hole from the valence-band top, which frees 2.27 eV. The atoms then move, by 16.2 amu^½ Å in mass-weighted distance, and give 0.85 eV to phonons, so the emission peaks at 1.41 eV. Of that relaxation, 0.08 eV is the correction for the cell's size, mostly for the ions' polarisation beyond it. The motion and its forces are only those within the cell. By the forces that set off that motion, the phonons' mean energy is 12 meV, and so the Huang–Rhys factor is 71. That makes the band 0.24 eV wide at half its height in the cold, and 0.50 eV at 300 K. The two states' parabolas cross 0.59 eV up, which is the classical barrier to capture without light. Any error in HSE06's gap passes into these energies. This capture is at the level (−1/−2), 2.27 eV above the valence-band top and 0.51 eV below the conduction-band bottom. That isn't among the levels above, since the state at a charge of −1 misses being stable by 0.03 eV where it comes nearest. In that state, with one unpaired electron and 52% of the atoms' spin on two Te, it has 3 Zn at 2.53 to 2.80 Å and 1 Te at 2.89 Å, and one Te atom has moved 1.1 Å away from it. Stiff modes rule the phonons' mean energy, so the Huang–Rhys factor is a lower bound. In our tests in GaN, this method's emission peaks were 0.15 to 0.9 eV too low.", "Each charge's spin was chosen at a k-point that splits degenerate levels, and in PBEsol unless another came close there, so a higher one may be the true one. Only its likeliest places were calculated, so a lower one may have been missed. Only the nearest neighbours are listed, so longer bonds may be left out. HSE06 often makes so wide a gap too narrow, by a few tenths of an eV or, in the widest, by over 2 eV, so levels may lie further from one edge or both than is given, and one just inside the true gap may be missed. The edges' error also passes into the formation energies of charged states, and of those with a shallow or localised carrier."], "on_the_method": {"known_error": "This sort of defect wasn't checked systematically, but donors' levels deeper than 0.1 eV were 0.4 eV from measured ones on average, and anion vacancies' 0.6 eV; formation energies were 0.5 eV off for Schottky and Frenkel pairs, nearly all in halides, and a like calculation of neutral oxygen vacancies was 0.8 eV off."}}, "run_times": {"this_property": ["Our DFT code, r²SCAN single point, 2 runs (8 atoms): 8 s (200 k-points) and 13 s (75 k-points) on 4 vCPUs.", "Our DFT code, r²SCAN single point with band energies, 2 runs (8 atoms, 75 k-points): 8 s (bands at 25 k-points) and 21 s (bands at 49 k-points) on 4 vCPUs.", "Our DFT code, HSE06 single point with band energies (8 atoms, 75 k-points, bands at 4 k-points): 79 s on 16 vCPUs (AMD EPYC).", "Our DFT code, r²SCAN single point with band energies (8 atoms, 5×5×5 k-mesh, bands at 4 k-points): 10 s on 4 vCPUs (AMD EPYC).", "Our DFT code, r²SCAN DFPT Γ-point phonons, permittivity and Born charges with their ground state (8 atoms, 75 k-points, 7×7×7 k-mesh for the density and further k-points of its own for the field's response): 51 s on 16 vCPUs (AMD EPYC).", "pydefect, finite-size charge corrections, 30 runs: 2 to 5 s each on 4 vCPUs (AMD EPYC), summing to 79 s.", "Its runs, timed or not, include those on the perfect crystal, and any on an element, but not those behind its hull of competing phases."]}}